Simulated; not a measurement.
{"formula": "C32H24N2O14Rh2", "space_group": "P-1", "property": "band gap", "method": {"name": "HSE06, without phonons or spin–orbit coupling", "program": "dft", "known_error": "We have no test on such magnets, and in our tests on 44 magnetic insulators of 3d metals HSE06 missed the measured gap by 0.7 eV on average."}, "notes": ["Coordinates of k are in the reciprocal axes of the conventional cell.", "The remaining notes are on the crystal's structure and ground state.", "r²SCAN+rVV10 can choose the wrong magnetic order, or give one to a crystal that really has none."], "caution": "The crystal's structure or ground state is in some doubt; see the notes after the results.", "structure": {"cell": {"a": 9.475, "b": 10.157, "c": 10.212, "alpha": 76.36, "beta": 63.33, "gamma": 64.52}, "sites": [["N", "2i", 0.1464, 0.4873, 0.01], ["H", "2i", 0.0077, 0.0895, 0.8685], ["H", "2i", 0.0133, 0.3808, 0.8129], ["H", "2i", 0.0621, 0.6795, 0.7679], ["H", "2i", 0.1875, 0.8306, 0.8007], ["H", "2i", 0.2207, 0.0751, 0.6382], ["H", "2i", 0.2407, 0.2281, 0.4085], ["H", "2i", 0.2449, 0.2219, 0.1845], ["H", "2i", 0.2797, 0.3588, 0.831], ["H", "2i", 0.3932, 0.0583, 0.7705], ["H", "2i", 0.3885, 0.6573, 0.5643], ["H", "2i", 0.4218, 0.9636, 0.1186], ["H", "2i", 0.4117, 0.8066, 0.3309], ["Rh", "2i", 0.3764, 0.4897, 0.0053], ["C", "2i", 0.0081, 0.4343, 0.8962], ["C", "2i", 0.0168, 0.2089, 0.2005], ["C", "2i", 0.0547, 0.877, 0.8162], ["C", "2i", 0.0447, 0.9792, 0.1461], ["C", "2i", 0.154, 0.4217, 0.9064], ["C", "2i", 0.1885, 0.153, 0.1759], ["C", "2i", 0.216, 0.9211, 0.1249], ["C", "2i", 0.288, 1.0091, 0.1383], ["C", "2i", 0.3041, 0.1355, 0.5962], ["C", "2i", 0.3155, 0.2206, 0.4665], ["C", "2i", 0.3198, 0.7666, 0.0864], ["C", "2i", 0.4023, 0.1253, 0.6691], ["C", "2i", 0.4269, 0.295, 0.4081], ["C", "2i", 0.4451, 0.3798, 0.2655], ["C", "2i", 0.4745, 0.7154, 0.5184], ["C", "2i", 0.4874, 0.7996, 0.388], ["O", "2i", 0.0598, 1.0094, 0.498], ["O", "2i", 0.089, 0.6108, 0.489], ["O", "2i", 0.1927, 0.6672, 0.4229], ["O", "2i", 0.2436, 0.6952, 0.076], ["O", "2i", 0.3374, 0.4011, 0.2135], ["O", "2i", 0.4307, 0.5774, 0.7957], ["O", "2i", 0.4758, 0.7169, 0.0662]], "relaxed_in": "r²SCAN+rVV10", "starting_structure": "a measured one from the Crystallography Open Database"}, "values": {"band_gap_eV": 2.09, "gap_type": "direct", "valence_top_at": "zone-boundary point k = (0, 0.5, 0)", "conduction_bottom_at": "zone-boundary point k = (0, 0.5, 0)", "least_direct_gap_eV": 2.09, "sizes_of_the_largest_moments_within_atomic_spheres_μB": {"O": 0.57}}, "ground_state": {"method": "r²SCAN+rVV10", "program": "dft", "energy_above_hull_meV_per_atom": 377, "band_gap_eV": 0.54, "magnetic_order": "ferromagnetic", "kind_of_order_is_decided_in_this_method": false}, "notes_on_the_results": {"notes": ["Both edges belong to the minority spin.", "The valence bands are as high at Γ, to within 0.01 eV.", "The remaining notes are on the crystal's structure and ground state.", "Its volume ends 5% smaller than in the measured structure from which it began. The calculation leaves out thermal and zero-point expansion.", "The magnetic order is undecided, since the lowest states are too close to rank with confidence."]}, "run_times": {"this_property": ["HSE06 single point with band energies (74 atoms, 12 k-points, bands at 7 k-points, spin-polarised): 91 s on 32 vCPUs (AMD EPYC)."]}}